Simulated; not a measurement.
{"formula": "La5Ga2Sn5", "space_group": "C2/m", "property": "plasma frequency and Fermi velocity", "method": {"name": "r²SCAN", "program": "The DFT code and BoltzTraP2 26.3.1", "known_error": "In our tests on 28 metals, its plasma frequencies missed the measured ones by 13% in the median and were mostly too high, most of all in the magnets Fe and FeSn, at 1.7 and 2.6 times the measured."}, "notes": ["BoltzTraP2 interpolated the bands from 3554 irreducible k-points. The sums over the Fermi surface are at 300 K, without spin–orbit coupling. The plasma frequency is Drude's, unscreened. All electrons are taken to have one mean free path λ, which isn't calculated. Correlations that make electrons heavier are left out."], "structure": {"cell": {"a": 16.42, "b": 4.498, "c": 12.748, "beta": 131.09}, "sites": [["La", "2a", 0, 0, 0], ["La", "4i", 0.1106, 0, 0.4229], ["La", "4i", 0.1945, 0, 0.8237], ["Ga", "4i", 0.3558, 0, 0.7286], ["Sn", "2d", 0, 0.5, 0.5], ["Sn", "4i", 0.2525, 0, 0.3114], ["Sn", "4i", 0.4333, 0, 0.1357]], "relaxed_in": "r²SCAN", "starting_structure": "a calculated one from the Alexandria database"}, "values": {"plasma_frequency_eV": 2.18, "rms_fermi_velocity_1e5_m_per_s": 3.41, "resistivity_times_mean_free_path_1e-16_ohm_m2": 37.9, "lowest_plasma_frequency_eV": 1.99, "highest_plasma_frequency_eV": 2.35, "resistivity_times_mean_free_path_along_best_axis_1e-16_ohm_m2": 33.0, "resistivity_times_mean_free_path_along_worst_axis_1e-16_ohm_m2": 45.8}, "ground_state": {"method": "r²SCAN", "program": "dft", "energy_above_hull_meV_per_atom": 51, "magnetic_order": "none"}, "notes_on_the_results": {"notes": ["The plasma frequency is 2.35 eV at 2° from [10−1], 2.18 at 17° from [101] and 1.99 along b, with a root mean square of 2.18. On their own k-mesh, these sums have 0.46 states per eV and atom at the Fermi level.", "The resistivity times λ is 33.0 × 10⁻¹⁶ Ω m² at 5° from [10−1], 37.0 at 14° from [101] and 45.8 along b, with a harmonic mean of 37.9."]}, "run_times": {"this_property": ["r²SCAN single point with band energies, 10 runs (12 atoms, 135 k-points): from 18 s (bands at 69 k-points) to 2.0 min (bands at 1,777 k-points) on 16 vCPUs (AMD EPYC), summing to 9.2 min.", "BoltzTraP2, band interpolation and Boltzmann transport, 4 runs (12 atoms): from 4 s (7 bands, 69 irreducible k-points) to 12 s (8 bands, 1,224 irreducible k-points) on 4 vCPUs (AMD EPYC), summing to 24 s.", "BoltzTraP2, band interpolation and Boltzmann transport (12 atoms, 8 bands, 3,554 irreducible k-points): 52 s on 32 vCPUs (AMD EPYC).", "Together these used 2.9 vCPU-hours."]}}